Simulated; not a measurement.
{"formula": "C12H10O4", "space_group": "P-1", "property": "effective masses", "method": {"name": "r²SCAN+rVV10 without spin–orbit coupling or phonons, as the bare bands' conductivity masses, averaged over each edge's carriers at 300 K", "program": "The DFT code and BoltzTraP2 26.3.1"}, "notes": ["A carrier's mass is the harmonic mean over directions.", "The distance to the next band is the least at one k-point, among the states within 0.1 eV of the edge.", "Values are capped at 50 mₑ. A heavier mass is only rough, and the interpolation's noise can make it far too light.", "Coordinates of k are in the reciprocal axes of the conventional cell.", "The remaining notes are on the crystal's structure and ground state.", "In a crystal of molecules, the gap in r²SCAN+rVV10 was typically 35 to 45% narrower than by G₀W₀ in our tests."], "caution": "Some of these results are doubtful; see the notes after them.", "structure": {"cell": {"a": 7.213, "b": 8.266, "c": 8.828, "alpha": 68.59, "beta": 74.17, "gamma": 88.64}, "sites": [["C", "2i", 0.0141, 0.2742, 0.209], ["C", "2i", 0.0556, 0.1174, 0.1835], ["C", "2i", 0.055, 0.0362, 0.6985], ["C", "2i", 0.1281, 0.7946, 0.1488], ["C", "2i", 0.1264, 0.7224, 0.652], ["C", "2i", 0.2034, 0.0391, 0.5546], ["C", "2i", 0.2097, 0.1085, 0.0445], ["C", "2i", 0.2333, 0.8771, 0.5326], ["C", "2i", 0.2421, 0.9511, 0.0301], ["C", "2i", 0.3199, 0.3687, 0.4433], ["C", "2i", 0.3243, 0.1951, 0.4269], ["C", "2i", 0.3322, 0.27, 0.9204], ["H", "2i", 0.0976, 0.3946, 0.1202], ["H", "2i", 0.1538, 0.6022, 0.6302], ["H", "2i", 0.1838, 0.4245, 0.4298], ["H", "2i", 0.2425, 0.3695, 0.8636], ["H", "2i", 0.3321, 0.3575, 0.5669], ["H", "2i", 0.3558, 0.9361, 0.9282], ["H", "2i", 0.4088, 0.3253, 0.9841], ["H", "2i", 0.4386, 0.4541, 0.3419], ["H", "2i", 0.4189, 0.9945, 0.328], ["H", "2i", 0.4388, 0.2425, 0.8207], ["O", "2i", 0.0188, 0.1897, 0.7173], ["O", "2i", 0.1424, 0.6487, 0.1475], ["O", "2i", 0.3637, 0.8683, 0.3974], ["O", "2i", 0.4394, 0.1835, 0.2977]], "relaxed_in": "r²SCAN+rVV10", "starting_structure": "a measured one from the Crystallography Open Database"}, "values": {"electron_mass_mₑ": 2.6, "electron_masses_by_direction_mₑ": {"at 22° from the normal to the bc plane": 1.4, "at 11° from [101]": 2.5, "at 2° from the normal to the ac plane": 31}, "electron_density_of_states_mass_mₑ": 4.2, "effective_density_of_conduction_states_at_300_K_per_cm3": 2.1e+20, "conduction_bottom_at": "near k = (0.02, 0.2, 0.49)", "distance_to_the_next_conduction_band_eV": 0.48, "hole_mass_mₑ": 4.5, "hole_masses_by_direction_mₑ": {"at 7° from c": 1.9, "at 9° from a": 7.5, "normal to the ac plane": "over 50"}, "hole_density_of_states_mass_mₑ": 7.6, "effective_density_of_valence_states_at_300_K_per_cm3": 5.2e+20, "valence_top_at": "near k = (0.26, 0.13, 0.01)", "distance_to_the_next_valence_band_eV": 0.2}, "ground_state": {"method": "r²SCAN+rVV10", "program": "dft", "energy_above_hull_meV_per_atom": 200, "magnetic_order": "none"}, "notes_on_the_results": {"notes": ["Holes, whose edge lies at a point near k = (0.26, 0.13, 0.01): 1.90 mₑ at 7° from c, 7.52 at 9° from a and 120 normal to the ac plane, with a harmonic mean of 4.50. Their density-of-states mass, with all bands and valleys, is 7.56 mₑ. At the edge's own wavevector, the next band lies 0.38 eV lower. Among the states within 0.1 eV of the edge, that vertical distance falls to about 0.20 eV.", "The remaining notes are on the crystal's structure and ground state.", "Its volume ends 7% smaller than in the measured structure from which it began. The calculation leaves out thermal and zero-point expansion."], "on_the_method": {"known_error": "We have no test on crystals of molecules or on bands as narrow as its holes', whose masses depend strongly on the functional, and whose real carriers often hop as small polarons."}}, "run_times": {"this_property": ["r²SCAN+rVV10 single point with band energies, 6 runs (52 atoms, 24 k-points): from 11 s (bands at 2 k-points) to 38 s (bands at 291 k-points) on 16 vCPUs (AMD EPYC), summing to 2.4 min.", "BoltzTraP2, band interpolation and Boltzmann transport (52 atoms, 4 bands, 573 irreducible k-points): 5 s on 4 vCPUs (Intel Xeon).", "Together these used 39 vCPU-minutes."]}}